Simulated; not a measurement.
{"material": "P6₃/m Nb₃S₄(10-10) on P-3m1 Ag₂F(10-10)", "family": "joints between two conductors", "design": {"substrate": "Ag2F", "film": "Nb3S4", "fit": 1}, "method": "One abrupt interface between two stoichiometric slabs in vacuum, at 0 K, with the film strained to the substrate. Indices are on the axes of each space group's standard setting. Each crystal was relaxed beforehand in r²SCAN+rVV10 in VASP. The learned potential PET-MAD ranked its faces and endings, and with D3 chose the arrangement, and but for magnetic metals and some other magnets set the film's thinning and inner displacements and each slab's far face, which DFT holds as they are. r²SCAN+rVV10 in our DFT code (PAW, 480 eV, dipole correction) relaxed up to 6 Å on each side of the interface, and the same atoms of each slab alone, for up to three pairs of endings. The values are those of the pair with the highest work of separation less the cost of its two cuts, which is the potential's less what the bare slabs gain in DFT.", "check_against_measurements": {"summary": "The works were compared with published values for 30 pairs. The 6 pairs of solid elements, whose values rest on estimated surface energies, were 0.27 J/m² off (root mean square), but the 24 of a metal on a carbide, nitride or boride, mostly measured as liquid drops and then raised by 28% (the median by which the solid metals' calculated surface energies exceed their liquids' measured surface tensions), were 1.3 J/m² too high on average, and their differences hardly beat predicting none (1.15 against 1.26 J/m²). The work functions of 41 faces, nearly all of elements, were 0.31 eV off, and 0.11 eV too low on average. Works between other compounds, and the distance, are unchecked. About a fifth of the library was added after this comparison: most of its magnets, ordered alloys and semimetals, every crystal of over 24 atoms, and those with Pr, Nd or a noble gas.", "properties": {"work of separation": {"bar": "missed, with an error in a change of 1.18 J/m², against a bar of 0.45 and 1.44 for predicting no change", "least_change_taken_as_resolved": "1.45 J/m²"}, "contact potential": {"bar": "missed, with an error in a change of 0.41 eV, against a bar of 0.30 and 0.82 for predicting no change", "least_change_taken_as_resolved": "0.45 eV"}}}, "warnings": ["Nothing tests how far the two crystals would react in time, or whether this interface could be grown. Other faces, endings or oxygen contents can give very different values."], "caution": "Some of these results are doubtful; see the notes after them.", "substrate": {"formula": "Ag2F", "space_group": "P-3m1", "lattice_lengths_A": [2.97, 2.97, 5.714], "face": "(10-10)", "cells_in_the_ending": 1, "outer_planes_before_relaxing": "Ag, F at 0.9 Å, Ag at 1.7 Å, Ag at 2.6 Å", "on_the_relaxed_bare_face": "each element's outermost atom lies at a depth of 0.0 Å for F and 0.2 Å for Ag", "bare_work_function_eV": 4.97}, "film": {"formula": "Nb3S4", "space_group": "P6_3/m", "lattice_lengths_A": [9.586, 9.586, 3.385], "face": "(10-10)", "cells_in_the_ending": 1, "outer_planes_before_relaxing": "Nb, S at 0.5 Å, S at 1.4 Å, Nb at 1.9 Å", "on_the_relaxed_bare_face": "each element's outermost atom lies at a depth of 0.0 Å for Nb and 0.2 Å for S", "note": "The lattice lengths are the unstrained crystal's, and the bare levels the strained film's.", "bare_work_function_eV": 3.5}, "fit": "4 cells of Nb₃S₄(10-10) on 7 of Ag₂F(10-10), with [0001] along [1-21-3], in 118.8 Å² and 217 atoms; the film is strained by −3.8% and −4.9% in the plane and +3.9% along its normal", "values": {"work_of_separation_J_per_m2": 1.66, "shortest_distance_across_A": 2.03, "contact_potential_eV": -1.47}, "standard_errors": {}, "definitions": {"work_of_separation_J_per_m2": "The energy to part the interface into two relaxed slabs, with the film still strained.", "shortest_distance_across_A": "The shortest distance between an atom of the substrate and one of the film.", "contact_potential_eV": "The film's work function less the substrate's, on the bare faces that join."}, "search": ["the learned potential PET-MAD, with D3's dispersion, relaxed 32 placings of 2 pairs of endings, and has a work of separation of 1.88 J/m² for this one", "Ag₂F ends, before relaxing and in one cell of its face, in Ag, F at 0.9 Å, Ag at 1.7 Å, Ag at 2.6 Å", "Nb₃S₄ ends, before relaxing and in one cell of its face, in Nb, S at 0.5 Å, S at 1.4 Å, Nb at 1.9 Å"], "other_endings": ["in the same DFT with Nb₃S₄ ending in S, S₂ at 0.4 Å, Nb at 0.7 Å, Nb₂ at 1.8 Å, which ranks 0.78 J/m² behind: contact potential +0.16 eV and work of separation 0.87 J/m², with a bare work function of 5.13 eV for Nb₃S₄ and Nb–F nearest across (its joined cell's furthest atom, of F, moved 1.89 Å; less sure, for a rearranged joined cell)"], "bonding": "shortest distance across 2.03 Å (Nb–F, the film's atom first); contacts within 1.17 times their covalent radii and 0.7 Å of both atoms' shortest: Nb–F 5.1 per nm² at 2.03–2.18 Å, S–Ag 3.4 per nm² at 2.52–2.91 Å, Nb–Ag 1.7 per nm² at 2.77–2.87 Å", "structure": {"cell_A": [[2.97, 5.714, 0.0], [-17.819, 5.714, 0.0], [0.0, 0.0, 43.2]], "symbols": "Ag F Ag Ag F Ag Ag F Ag Ag F Ag Ag F Ag Ag F Ag Ag F Ag Ag F Ag Ag F Ag Ag F Ag Ag F Ag Ag F Ag Ag F Ag Ag F Ag Ag F Ag Ag F Ag Ag F Ag Ag F Ag Ag F Ag Ag F Ag Ag F Ag Ag F Ag Ag F Ag Ag F Ag Ag F Ag Ag F Ag Ag F Ag Ag F Ag Ag F Ag Ag F Ag Ag F Ag Ag F Ag Ag F Ag Ag F Ag Ag F Ag S S S Nb Nb Nb Nb S S S Nb S S Nb S S S Nb Nb Nb Nb S S S Nb S S Nb S S S Nb Nb Nb Nb S S S Nb S S Nb S S S Nb Nb Nb Nb S S S Nb S S Nb S S S Nb Nb Nb Nb S S S Nb S S Nb S S S Nb Nb Nb Nb S S S Nb S S Nb S S S Nb Nb Nb Nb S S S Nb S S Nb S S S Nb Nb Nb Nb S S S Nb S S Nb", "substrate_atoms": 105, "positions_from_the_learned_potential_A": [[-13.37, 6.82, 7.2], [-11.88, 5.04, 7.03], [-13.37, 9.36, 8.21], [-14.85, 7.38, 9.5], [-13.36, 5.5, 9.97], [-11.88, 9.68, 11.05], [-13.36, 7.47, 11.94], [-11.88, 5.71, 12.8], [-13.39, 9.73, 13.72], [-14.86, 7.5, 14.59], [-13.28, 5.82, 15.78], [-11.78, 9.72, 16.27], [-13.45, 7.72, 17.11], [-15.33, 6.42, 19.29], [-13.39, 10.01, 18.65], [-10.4, 6.82, 7.2], [-8.91, 5.04, 7.03], [-10.4, 9.36, 8.21], [-11.88, 7.38, 9.5], [-10.39, 5.5, 9.97], [-11.88, 3.97, 11.05], [-10.39, 7.47, 11.94], [-8.91, 5.71, 12.8], [-10.41, 9.72, 13.69], [-11.94, 7.5, 14.48], [-10.48, 5.61, 15.32], [-11.89, 3.82, 16.28], [-10.44, 7.23, 16.89], [-12.74, 6.48, 19.03], [-10.39, 9.12, 18.67], [-7.43, 6.82, 7.2], [-5.94, 5.04, 7.03], [-10.4, 3.64, 8.21], [-8.91, 7.38, 9.5], [-7.42, 5.5, 9.97], [-8.91, 3.97, 11.05], [-7.42, 7.47, 11.94], [-5.94, 5.71, 12.8], [-10.42, 3.95, 13.61], [-8.94, 7.47, 14.43], [-7.54, 5.81, 15.38], [-9.01, 4.0, 16.27], [-7.31, 7.33, 17.22], [-9.09, 5.73, 18.13], [-10.5, 3.88, 18.72], [-4.46, 6.82, 7.2], [-2.97, 5.04, 7.03], [-7.43, 3.64, 8.21], [-5.94, 7.38, 9.5], [-4.45, 5.5, 9.97], [-5.94, 3.97, 11.05], [-4.45, 7.47, 11.94], [-2.97, 5.71, 12.8], [-7.46, 4.0, 13.63], [-5.93, 7.51, 14.56], [-4.44, 5.81, 15.44], [-6.0, 4.14, 16.12], [-4.45, 7.79, 17.21], [-4.46, 7.72, 19.57], [-6.97, 4.8, 18.65], [-1.49, 6.82, 7.2], [0.0, 5.04, 7.03], [-4.46, 3.64, 8.21], [-2.97, 7.38, 9.5], [-1.48, 5.5, 9.97], [-2.97, 3.97, 11.05], [-4.45, 1.75, 11.94], [-0.0, 5.71, 12.8], [-4.45, 3.99, 13.64], [-3.02, 7.53, 14.49], [-1.45, 5.81, 15.24], [-2.84, 4.09, 16.08], [-4.46, 2.01, 16.84], [-4.85, 2.25, 19.17], [-4.33, 5.17, 18.15], [-16.34, 6.82, 7.2], [-14.85, 5.04, 7.03], [1.48, 3.64, 8.21], [-0.0, 1.67, 9.5], [-16.33, 5.5, 9.97], [-14.85, 9.68, 11.05], [-16.33, 7.47, 11.94], [-14.85, 5.71, 12.8], [1.5, 3.99, 13.66], [0.06, 1.82, 14.6], [-16.21, 5.84, 15.68], [-14.93, 9.84, 16.25], [-16.35, 7.7, 17.39], [-0.03, 0.33, 18.2], [1.29, 4.4, 18.74], [-1.49, 1.1, 7.2], [-14.85, 10.76, 7.03], [-1.49, 3.64, 8.21], [-2.97, 1.67, 9.5], [1.49, 5.5, 9.97], [-0.0, 3.97, 11.05], [-1.48, 1.75, 11.94], [2.97, 5.71, 12.8], [-1.44, 3.98, 13.6], [-2.91, 1.8, 14.46], [1.56, 5.85, 15.37], [0.02, 4.14, 16.24], [-1.42, 2.0, 17.22], [-0.05, 6.19, 17.77], [-1.71, 4.44, 18.6], [-6.32, 4.9, 36.17], [-3.06, 5.0, 35.99], [0.01, 3.4, 35.62], [-2.27, 2.77, 35.23], [-6.14, 6.62, 34.48], [-4.86, 4.13, 34.35], [-0.62, 3.72, 33.17], [-2.97, 3.12, 32.95], [0.31, 1.41, 32.84], [-4.68, 5.85, 32.62], [-6.47, 6.79, 30.99], [-0.49, 3.64, 30.57], [-6.23, 4.84, 29.51], [-0.25, 1.69, 29.1], [-2.1, 2.66, 27.56], [-7.1, 7.11, 27.23], [-3.88, 5.41, 27.0], [-6.18, 4.81, 26.82], [-1.93, 4.39, 25.83], [-0.69, 1.93, 25.63], [-4.62, 5.79, 24.65], [-6.92, 5.18, 24.46], [-3.69, 3.48, 24.23], [-0.53, 3.65, 23.9], [-2.39, 4.62, 22.36], [-4.61, 5.73, 21.98], [-2.19, 2.68, 20.88], [-4.31, 3.79, 20.54], [-15.97, 6.32, 36.17], [-12.71, 6.43, 35.99], [-9.64, 4.83, 35.62], [-11.92, 4.2, 35.23], [-15.79, 8.05, 34.48], [-14.51, 5.56, 34.35], [-10.28, 5.15, 33.17], [-12.62, 4.55, 32.95], [-6.37, 8.56, 32.84], [-14.34, 7.28, 32.62], [-16.12, 8.22, 30.99], [-10.14, 5.07, 30.57], [-15.89, 6.27, 29.51], [-6.93, 8.84, 29.1], [-11.76, 4.09, 27.56], [1.07, 2.83, 27.23], [-13.53, 6.84, 27.0], [-15.84, 6.24, 26.82], [-11.58, 5.82, 25.83], [-10.35, 3.35, 25.63], [-14.25, 7.24, 24.66], [-16.56, 6.62, 24.46], [-13.34, 4.93, 24.23], [-10.17, 5.08, 23.91], [-12.01, 6.09, 22.4], [-14.18, 7.27, 22.02], [-11.82, 4.21, 20.86], [-13.96, 5.47, 20.47], [-4.83, 7.75, 36.17], [-4.55, 2.14, 35.99], [-1.47, 0.54, 35.62], [-0.78, 5.63, 35.23], [-7.62, 3.76, 34.48], [-3.38, 6.99, 34.35], [-2.11, 0.86, 33.17], [-1.48, 5.98, 32.95], [1.79, 4.27, 32.84], [-6.17, 3.0, 32.62], [-7.96, 3.94, 30.99], [-1.97, 0.79, 30.57], [-4.75, 7.7, 29.51], [1.24, 4.55, 29.1], [-0.62, 5.52, 27.56], [-8.58, 4.25, 27.23], [-5.36, 2.56, 27.0], [-4.7, 7.67, 26.82], [-3.42, 1.53, 25.83], [0.79, 4.78, 25.63], [-6.1, 2.93, 24.66], [-5.44, 8.03, 24.46], [-2.21, 6.34, 24.24], [-2.01, 0.79, 23.9], [-3.88, 1.72, 22.37], [-6.03, 2.89, 22.0], [-0.73, 5.54, 20.82], [-2.94, 6.68, 20.48], [-14.48, 9.18, 36.17], [-11.23, 9.29, 35.99], [-8.15, 7.68, 35.62], [-10.44, 7.06, 35.23], [-14.3, 10.9, 34.48], [-13.03, 8.42, 34.35], [-8.79, 8.01, 33.17], [-11.13, 7.41, 32.95], [-7.86, 5.7, 32.84], [-12.85, 10.14, 32.62], [-14.64, 11.08, 30.99], [-8.65, 7.93, 30.57], [-14.4, 9.13, 29.51], [-8.41, 5.98, 29.1], [-10.27, 6.95, 27.56], [2.55, 5.68, 27.23], [-12.05, 9.7, 27.0], [-14.35, 9.09, 26.82], [-10.1, 8.68, 25.83], [-8.86, 6.22, 25.62], [-12.78, 10.1, 24.65], [-15.08, 9.48, 24.46], [-11.85, 7.81, 24.23], [-8.7, 7.95, 23.9], [-10.55, 8.96, 22.31], [-12.71, 10.09, 21.86], [-10.31, 7.01, 20.88], [-12.47, 8.03, 20.5]], "relaxed_positions_A": [[-13.37, 6.82, 7.2], [-11.88, 5.04, 7.03], [-13.37, 9.36, 8.21], [-14.85, 7.38, 9.5], [-13.36, 5.5, 9.97], [-11.88, 9.68, 11.05], [-13.36, 7.47, 11.94], [-11.88, 5.71, 12.8], [-13.39, 9.72, 13.71], [-14.86, 7.52, 14.61], [-13.3, 5.81, 15.76], [-11.78, 9.69, 16.21], [-13.47, 7.72, 17.12], [-15.29, 6.45, 19.3], [-13.25, 10.02, 18.62], [-10.4, 6.82, 7.2], [-8.91, 5.04, 7.03], [-10.4, 9.36, 8.21], [-11.88, 7.38, 9.5], [-10.39, 5.5, 9.97], [-11.88, 3.97, 11.05], [-10.39, 7.47, 11.94], [-8.91, 5.71, 12.8], [-10.41, 9.69, 13.68], [-11.95, 7.48, 14.48], [-10.51, 5.61, 15.28], [-11.9, 3.8, 16.26], [-10.46, 7.22, 16.88], [-12.72, 6.46, 18.99], [-10.44, 9.15, 18.64], [-7.43, 6.82, 7.2], [-5.94, 5.04, 7.03], [-10.4, 3.64, 8.21], [-8.91, 7.38, 9.5], [-7.42, 5.5, 9.97], [-8.91, 3.97, 11.05], [-7.42, 7.47, 11.94], [-5.94, 5.71, 12.8], [-10.42, 3.94, 13.6], [-8.96, 7.47, 14.43], [-7.57, 5.79, 15.34], [-9.06, 4.0, 16.26], [-7.32, 7.32, 17.24], [-9.13, 5.74, 18.07], [-10.53, 3.89, 18.72], [-4.46, 6.82, 7.2], [-2.97, 5.04, 7.03], [-7.43, 3.64, 8.21], [-5.94, 7.38, 9.5], [-4.45, 5.5, 9.97], [-5.94, 3.97, 11.05], [-4.45, 7.47, 11.94], [-2.97, 5.71, 12.8], [-7.47, 3.97, 13.61], [-5.96, 7.51, 14.56], [-4.44, 5.83, 15.4], [-6.01, 4.14, 16.08], [-4.47, 7.79, 17.15], [-4.43, 7.56, 19.48], [-7.03, 4.72, 18.59], [-1.49, 6.82, 7.2], [0.0, 5.04, 7.03], [-4.46, 3.64, 8.21], [-2.97, 7.38, 9.5], [-1.48, 5.5, 9.97], [-2.97, 3.97, 11.05], [-4.45, 1.75, 11.94], [0.0, 5.71, 12.8], [-4.43, 3.97, 13.64], [-3.01, 7.53, 14.48], [-1.46, 5.8, 15.24], [-2.86, 4.05, 16.08], [-4.52, 1.99, 16.85], [-4.84, 2.25, 19.19], [-4.4, 5.16, 18.1], [-16.34, 6.82, 7.2], [-14.85, 5.04, 7.03], [1.48, 3.64, 8.21], [-0.0, 1.67, 9.5], [-16.33, 5.5, 9.97], [-14.85, 9.68, 11.05], [-16.33, 7.47, 11.94], [-14.85, 5.71, 12.8], [1.49, 3.98, 13.65], [0.06, 1.81, 14.62], [-16.22, 5.84, 15.64], [-14.93, 9.85, 16.29], [-16.35, 7.71, 17.39], [-0.01, 0.24, 18.17], [1.19, 4.41, 18.76], [-1.49, 1.1, 7.2], [-14.85, 10.76, 7.03], [-1.49, 3.64, 8.21], [-2.97, 1.67, 9.5], [1.49, 5.5, 9.97], [-0.0, 3.97, 11.05], [-1.48, 1.75, 11.94], [2.97, 5.71, 12.8], [-1.44, 3.95, 13.61], [-2.92, 1.78, 14.49], [1.54, 5.81, 15.35], [0.0, 4.12, 16.24], [-1.39, 1.98, 17.24], [-0.06, 6.22, 17.77], [-1.77, 4.45, 18.59], [-6.28, 4.89, 36.19], [-3.03, 5.0, 36.02], [0.05, 3.4, 35.64], [-2.24, 2.77, 35.25], [-6.1, 6.62, 34.5], [-4.83, 4.13, 34.37], [-0.59, 3.72, 33.19], [-2.93, 3.12, 32.97], [0.34, 1.41, 32.87], [-4.65, 5.85, 32.65], [-6.44, 6.79, 31.01], [-0.46, 3.64, 30.6], [-6.2, 4.84, 29.54], [-0.22, 1.69, 29.13], [-2.07, 2.66, 27.58], [-7.07, 7.11, 27.25], [-3.85, 5.41, 27.03], [-6.15, 4.81, 26.85], [-1.9, 4.39, 25.85], [-0.66, 1.92, 25.66], [-4.58, 5.78, 24.68], [-6.89, 5.17, 24.48], [-3.66, 3.48, 24.26], [-0.49, 3.65, 23.93], [-2.34, 4.59, 22.39], [-4.54, 5.72, 22.02], [-2.15, 2.67, 20.86], [-4.25, 3.83, 20.53], [-15.94, 6.32, 36.19], [-12.68, 6.43, 36.02], [-9.61, 4.83, 35.64], [-11.89, 4.2, 35.25], [-15.76, 8.04, 34.5], [-14.48, 5.56, 34.37], [-10.24, 5.15, 33.19], [-12.59, 4.55, 32.97], [-6.34, 8.56, 32.87], [-14.31, 7.28, 32.65], [-16.09, 8.22, 31.01], [-10.11, 5.07, 30.6], [-15.86, 6.27, 29.54], [-6.9, 8.84, 29.13], [-11.72, 4.09, 27.58], [1.1, 2.82, 27.25], [-13.5, 6.84, 27.03], [-15.81, 6.24, 26.85], [-11.55, 5.82, 25.85], [-10.32, 3.36, 25.65], [-14.22, 7.23, 24.7], [-16.53, 6.62, 24.48], [-13.32, 4.93, 24.25], [-10.15, 5.09, 23.92], [-11.99, 6.1, 22.43], [-14.19, 7.25, 22.07], [-11.83, 4.23, 20.85], [-13.96, 5.49, 20.49], [-4.8, 7.75, 36.19], [-4.52, 2.14, 36.02], [-1.44, 0.54, 35.64], [-0.75, 5.63, 35.25], [-7.59, 3.76, 34.5], [-3.35, 6.99, 34.37], [-2.08, 0.86, 33.19], [-1.45, 5.98, 32.97], [1.82, 4.27, 32.87], [-6.14, 3.0, 32.65], [-7.93, 3.94, 31.01], [-1.94, 0.78, 30.6], [-4.72, 7.7, 29.54], [1.27, 4.55, 29.13], [-0.59, 5.52, 27.58], [-8.55, 4.25, 27.25], [-5.33, 2.56, 27.03], [-4.67, 7.66, 26.85], [-3.38, 1.52, 25.85], [0.82, 4.78, 25.66], [-6.07, 2.93, 24.67], [-5.41, 8.03, 24.48], [-2.18, 6.34, 24.26], [-1.97, 0.78, 23.93], [-3.81, 1.73, 22.41], [-5.99, 2.87, 22.0], [-0.69, 5.56, 20.82], [-2.92, 6.63, 20.48], [-14.45, 9.18, 36.19], [-11.2, 9.29, 36.02], [-8.12, 7.68, 35.64], [-10.41, 7.06, 35.25], [-14.27, 10.9, 34.5], [-13.0, 8.41, 34.37], [-8.76, 8.0, 33.19], [-11.1, 7.41, 32.97], [-7.83, 5.7, 32.87], [-12.82, 10.14, 32.65], [-14.61, 11.08, 31.01], [-8.62, 7.93, 30.6], [-14.37, 9.13, 29.54], [-8.38, 5.98, 29.13], [-10.24, 6.95, 27.58], [2.58, 5.68, 27.25], [-12.02, 9.7, 27.03], [-14.32, 9.09, 26.85], [-10.07, 8.68, 25.85], [-8.83, 6.22, 25.65], [-12.75, 10.09, 24.68], [-15.05, 9.48, 24.48], [-11.83, 7.81, 24.26], [-8.67, 7.95, 23.91], [-10.52, 8.93, 22.34], [-12.69, 10.07, 21.91], [-10.31, 7.01, 20.85], [-12.5, 7.99, 20.52]], "largest_force_eV_per_A": 0.036}, "notes_on_the_results": {"warnings": ["The joined cell has rearranged, moving an atom of F in Ag₂F by 2.8 Å, and another search could end elsewhere.", "The crystals have begun to react or mix, and the values include that. These atoms have lost at least half of their shortest bonds to their own crystal, and are bonded to the other: 2 F of Ag₂F (from Ag to Nb)."]}, "run_times": ["structure search with the learned potential PET-MAD and D3 (217 atoms): 350 s on 16 vCPUs (AMD EPYC).", "r²SCAN+rVV10 relaxation of a slab in our DFT code, 5 runs (105 to 217 atoms): 171 to 1,677 s each on 16 vCPUs (AMD EPYC).", "r²SCAN+rVV10 single point of a slab in our DFT code, 2 runs (217 atoms): 288 to 311 s each on 60 vCPUs (AMD EPYC, Intel Xeon).", "r²SCAN+rVV10 single point of a slab in our DFT code, 3 runs (105 to 112 atoms): 119 to 189 s each on 16 vCPUs (AMD EPYC, Intel Xeon)."]}